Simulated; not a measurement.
{"case": "Sn in place of Si at the interface of C54-TiSi₂(010) on Si(001)", "method": "The results below are calculated by density functional theory, and not measured. Each follows the name of its functional. The learned potential PET-MAD relaxed 264 starting structures. From its lowest, r²SCAN in our DFT code (PAW, 500 eV, Gaussian smearing of 0.1 eV) relaxed 15 to 0.02 eV/Å on a shifted 3×3 k-mesh, and gave the listed sites' values on 5×5. The slab has a dipole correction. Its two ends are held, at the distance that PET-MAD's relaxation or else the clean cell gave, unless r²SCAN's stress across it was over 0.3 GPa and so reset that. HSE06, also in our DFT code, ran on the whole cell at r²SCAN's structures. Its value is its difference from r²SCAN on 3×3, added to r²SCAN's. Taking that on 2×2 instead moves the energies and shifts that are given by up to 0.01 eV. For 5 of HSE06's sites our DFT code warned that a state with a gap or unpaired electrons might lie lower, which wasn't pursued. Band edges are the bulk crystal's in the same functional, placed in the cell by the potential at its atoms. For the lower density, only each region's lowest site, and any undistorted rival of a distorted one, were relaxed again by r²SCAN in a wider cell, with spin where they had it and values on 3×3. The meshes leave a change of under about 0.03 eV between the densities unresolved. A site has spin only where a moment is given. Nothing has spin–orbit coupling.", "check_against_measurements": "This method failed its check against measurements: r²SCAN missed 14 segregation and partition energies at silicides and germanides by 0.46 eV (root mean square), against 0.28 eV for guessing zero, though nearly all of those rest on one study each and about half weren't at equilibrium. Its shifts at the lowest site missed 22 measured changes in the effective barrier, mostly at unknown densities of dopant, by 0.26 eV, against 0.29 eV for guessing no change, and had the right sign for only 11 of the 15 that were 0.1 eV or more. No measurement tested the segregation energy from the semiconductor's interior, which site is lowest, the barriers themselves, or any value in HSE06 or at the lower density.", "numerical_checks": "In 24 cases at contacts, r²SCAN single points in VASP came within 0.08 eV of our DFT code's for one segregation energy each and any shift, and a finer k-mesh moved those by up to 0.04 eV. A longer search found no lower site for that energy but for a form of Se in Si that only a dense sheet can take. A slab thinner by a fifth moved four dopants' energies at one contact by up to 0.07 eV from the semiconductor's interior and 0.13 eV from the metal's.", "limits": "This is one ordered interface at 0 K, with one dopant atom in each cell. It has no steps, dislocations, vacancies, clusters or second phases, which can dominate a real sample, and nothing tests whether so much of the dopant would dissolve.", "interface": "Calculated figures here are r²SCAN's, unless another method is named. C54-TiSi₂ (space group Fddd, with a = 8.23, b = 4.78 and c = 8.52 Å before straining) is laid with its (010) face on Si(001), and its [1 0 0] direction along the semiconductor's [3 1 0]. The semiconductor has r²SCAN's own lattice, and the contact is strained to fit it, by +4.6% along that direction and +1.0% across it. That leaves it under a mean tension of 5.6 GPa, which a relaxed film lacks. That stress lowers a dopant's energy inside the contact by about 0.17 eV for each 5 Å³ that it adds, and does the opposite for one that shrinks the crystal. This orientation was picked because it fits a small cell, and needn't be the one in which a real film grows. The Si ends in a plane of 5 Si, with 1 bond between those atoms. The next plane has 1 Ti, and the one over it 4 Si and 2 Ti. The bonds from the semiconductor to the contact, up to 1.2 times the sum of the covalent radii, are 18 Si–Ti of 2.52 to 3.15 Å and 6 Si–Si of 2.41 to 2.45 Å. The slab has 29 Å of the semiconductor under 17 Å of the contact. The contact's far face is held on the strained crystal's sites, and is bare. The clean slab is calculated without spin, though r²SCAN would give that face moments of up to 0.5 μB an atom. Hydrogen closes every bond of the semiconductor's far face. The learned potential PET-MAD searched over where each crystal ends and how the two lie, with single atoms of Ti and Si added or removed, and r²SCAN relaxed 10 of its lowest structures. The lowest of those was taken. Short anneals with that potential then found no lower arrangement of the same atoms. The search may have missed a lower structure, and kept only abrupt ones, so any mixing or further reaction of the two crystals is left out. The structure wasn't compared with a measured one.", "definitions": "The segregation energy is that of the cell with Sn on the lowest site found at the interface, less that with it on the lowest found in one side's interior, both in place of Si. It is negative where the dopant prefers the interface, which reaches from about 3.4 Å under the boundary to 4.2 Å over it. The boundary is the height at which Si, below, meets C54-TiSi₂. The energies in sites count from that lowest site at the interface. Every cell is neutral and has one dopant, so in an interior too the dopants form a sheet. Its carriers can pass to the other side, 1 to 2 nm away, so that reference isn't a bulk crystal's at a set Fermi level. The shift is the doped cell's barrier for electrons less the clean cell's, from the electrostatic potential at the deep atoms of each side, so that it includes any band bending in the first 1 to 2 nm. The barrier for holes changes by as much the other way. A barrier lies between the Fermi level and a band edge of bulk Si, and is negative where the Fermi level is in that band. Sn was also tried in place of Ti or as an interstitial, with DFT only where the potential put that near the lowest. Sites that replace different atoms are compared at the chemical potentials that the crystals Si and TiSi₂ set.", "warnings": ["In r²SCAN the fit leaves C54-TiSi₂ under a mean tension of 5.6 GPa, which can move a misfitting dopant's energy there by tenths of an eV from a relaxed film's."], "dopant_density_in_1e14_per_cm2": 1.35, "segregation_energy_eV": {"from the interior of Si": {"r2SCAN": -0.49, "HSE06": -0.49}, "from the interior of C54-TiSi₂": {"r2SCAN": -0.88, "HSE06": -0.89}}, "electron_barrier_shift_eV": {"r2SCAN": -0.02, "HSE06": -0.02}, "lowest_site_at_the_interface": {"relaxed_in": "r2SCAN", "place": "the second atomic layer of Si", "sort": "in place of Si", "height_over_the_boundary_A": -1.3, "neighbours": "4 Si at 2.57 to 2.69 Å and 1 Ti at 3.02 Å", "replaces_atom": 109}, "partition_energy_eV": {"inside C54-TiSi₂ less inside Si": {"r2SCAN": 0.39, "HSE06": 0.4}}, "barriers_eV": {"r2SCAN": {"clean": {"for electrons": 0.27, "for holes": 0.51}, "doped": {"for electrons": 0.25, "for holes": 0.53}}, "HSE06": {"clean": {"for electrons": 0.38, "for holes": 0.77}, "doped": {"for electrons": 0.36, "for holes": 0.79}}}, "at_a_lower_density_in_r2SCAN": {"dopant_density_in_1e14_per_cm2": 0.67, "segregation_energy_eV": {"from the interior of Si": -0.49, "from the interior of C54-TiSi₂": -0.86}, "electron_barrier_shift_eV": -0.01, "neighbours_at_the_interface": "4 Si at 2.57 to 2.69 Å and 1 Ti at 3.00 Å"}, "sites": [{"relaxed_in": "r2SCAN", "place": "the interior of Si", "sort": "in place of Si", "height_over_the_boundary_A": -15.0, "neighbours": "4 Si at 2.54 Å", "replaces_atom": 53, "counts_as_the_interface": false, "energy_eV": {"r2SCAN": 0.49, "HSE06": 0.49}}, {"relaxed_in": "r2SCAN", "place": "the seventh atomic layer of Si", "sort": "in place of Si", "height_over_the_boundary_A": -8.2, "neighbours": "4 Si at 2.54 Å", "replaces_atom": 94, "counts_as_the_interface": false, "energy_eV": {"r2SCAN": 0.46}}, {"relaxed_in": "r2SCAN", "place": "the third atomic layer of Si", "sort": "in place of Si", "height_over_the_boundary_A": -2.7, "neighbours": "4 Si at 2.54 to 2.59 Å", "replaces_atom": 118, "counts_as_the_interface": true, "energy_eV": {"r2SCAN": 0.31, "HSE06": 0.27}, "electron_barrier_shift_eV": {"r2SCAN": 0.01, "HSE06": 0.03}}, {"relaxed_in": "r2SCAN", "place": "the second atomic layer of Si", "sort": "in place of Si", "height_over_the_boundary_A": -1.3, "neighbours": "4 Si at 2.52 to 2.71 Å and 1 Ti at 2.73 Å", "replaces_atom": 99, "counts_as_the_interface": true, "energy_eV": {"r2SCAN": 0.33}, "electron_barrier_shift_eV": {"r2SCAN": -0.03}}, {"relaxed_in": "r2SCAN", "place": "the second atomic layer of Si", "sort": "in place of Si", "height_over_the_boundary_A": -1.3, "neighbours": "4 Si at 2.57 to 2.69 Å and 1 Ti at 3.02 Å", "replaces_atom": 109, "counts_as_the_interface": true, "energy_eV": {"r2SCAN": 0.0, "HSE06": 0.0}, "electron_barrier_shift_eV": {"r2SCAN": -0.02, "HSE06": -0.02}}, {"relaxed_in": "r2SCAN", "place": "the first atomic layer of Si", "sort": "in place of Si", "height_over_the_boundary_A": 0.1, "neighbours": "6 Si at 2.63 to 2.94 Å and 2 Ti at 3.19 to 3.24 Å", "replaces_atom": 105, "counts_as_the_interface": true, "energy_eV": {"r2SCAN": 0.09, "HSE06": 0.08}, "electron_barrier_shift_eV": {"r2SCAN": -0.05, "HSE06": -0.06}}, {"relaxed_in": "r2SCAN", "place": "the interior of C54-TiSi₂", "sort": "in place of Si", "height_over_the_boundary_A": 7.2, "neighbours": "5 Ti at 2.66 to 2.95 Å and 5 Si at 2.66 to 2.91 Å", "replaces_atom": 180, "counts_as_the_interface": false, "energy_eV": {"r2SCAN": 0.93}}, {"relaxed_in": "r2SCAN", "place": "the interior of C54-TiSi₂", "sort": "in place of Si", "height_over_the_boundary_A": 9.6, "neighbours": "5 Ti at 2.67 to 2.94 Å and 5 Si at 2.69 to 2.90 Å", "replaces_atom": 159, "counts_as_the_interface": false, "energy_eV": {"r2SCAN": 0.88, "HSE06": 0.89}}], "change_in_an_electrons_potential_energy": {"about": "In r²SCAN, with the dopant on that lowest site: the median over the other atoms in slices of 4 Å, against the deep atoms of Si.", "height_over_the_boundary_A": [-29, -26, -22, -18, -14, -10, -6, -2, 2, 6, 10, 14, 17], "eV": [0.0, 0.0, 0.0, 0.0, 0.0, 0.0, 0.0, 0.02, 0.02, 0.02, 0.02, 0.02, 0.02]}, "structures": {"about": "Cartesian positions in Å, both relaxed in r²SCAN. The doped one has the lowest site at the interface, and began from PET-MAD's relaxed structure. Atoms count from 1.", "cell": [[3.8496, 7.6993, 0.0], [-7.6993, 3.8496, 0.0], [0.0, 0.0, 59.586]], "boundary_z": 36.43, "held_atoms": [1, 2, 9, 10, 17, 18, 25, 26, 33, 34, 41, 42, 43, 44, 45, 46, 47, 48, 49, 50, 173, 174, 175, 176, 177, 178, 200, 201, 202, 203, 204, 205], "clean": ["Si -3.531 3.839 7.873", "Si -3.879 5.763 9.159", "Si -1.948 1.913 10.519", "Si -1.911 3.838 11.879", "Si -3.836 11.537 13.239", "Si 0.011 1.913 14.600", "Si -1.914 9.612 15.961", "Si -5.763 3.837 17.322", "Si -3.531 7.689 7.875", "Si -3.879 9.614 9.160", "Si -1.949 5.763 10.519", "Si -1.911 7.688 11.878", "Si 0.014 3.838 13.239", "Si 0.011 5.762 14.600", "Si -5.763 5.762 15.961", "Si -5.763 7.687 17.322", "Si -7.380 3.839 7.875", "Si -0.028 1.913 9.161", "Si -1.948 9.613 10.519", "Si -5.760 3.838 11.879", "Si 0.014 7.687 13.239", "Si 0.011 9.612 14.600", "Si 1.936 5.762 15.961", "Si 1.936 7.686 17.322", "Si 0.321 3.838 7.875", "Si -0.029 5.763 9.159", "Si -5.798 5.763 10.520", "Si -5.761 7.688 11.879", "Si -3.836 3.838 13.240", "Si -3.839 5.763 14.600", "Si -1.914 1.912 15.961", "Si -1.913 3.837 17.321", "Si 0.317 7.688 7.872", "Si -0.027 9.613 9.159", "Si 1.900 5.764 10.519", "Si 1.938 7.688 11.879", "Si -3.836 7.688 13.239", "Si -3.838 9.612 14.600", "Si -1.914 5.762 15.961", "Si -1.913 7.687 17.322", "H -2.058 3.840 7.670", "H -4.098 3.837 6.500", "H -4.095 7.688 6.501", "H -2.058 7.689 7.674", "H -5.907 3.838 7.671", "H 3.602 7.690 6.502", "H -0.246 3.837 6.502", "H 1.794 3.838 7.672", "H 1.790 7.686 7.668", "H -0.251 7.690 6.500", "Si 0.012 7.686 18.684", "Si 0.012 9.612 20.044", "Si 1.936 5.760 21.405", "Si 1.936 7.684 22.766", "Si -3.835 7.686 24.127", "Si -3.837 9.610 25.489", "Si -1.905 5.751 26.850", "Si -1.908 7.671 28.208", "Si 0.021 3.839 29.586", "Si -3.837 3.837 18.683", "Si -3.837 5.761 20.044", "Si -1.913 1.911 21.406", "Si -1.912 3.836 22.767", "Si -3.840 11.534 24.127", "Si 0.008 1.909 25.487", "Si -1.916 9.605 26.854", "Si -5.755 3.841 28.201", "Si 0.012 7.683 29.579", "Si -3.838 7.686 18.683", "Si -3.838 9.611 20.044", "Si -1.913 5.761 21.406", "Si -1.911 7.687 22.766", "Si 0.015 3.834 24.127", "Si 0.018 5.758 25.489", "Si -5.761 5.760 26.838", "Si -5.768 7.680 28.202", "Si -3.844 3.828 29.583", "Si -3.838 11.536 18.683", "Si 0.012 1.912 20.044", "Si -1.912 9.611 21.405", "Si -5.764 3.837 22.766", "Si 0.012 7.685 24.130", "Si 0.008 9.612 25.489", "Si 1.941 5.765 26.854", "Si 1.934 7.698 28.210", "Si -3.843 7.651 29.551", "Si 0.011 3.836 18.683", "Si 0.012 5.761 20.044", "Si -5.762 5.761 21.404", "Si -5.760 7.684 22.766", "Si -3.839 3.836 24.126", "Si -3.831 5.761 25.487", "Si -1.919 1.918 26.850", "Si -1.911 3.834 28.227", "Si -7.679 3.871 29.552", "Si 0.011 5.763 30.950", "Si -5.757 5.755 32.384", "Si -5.655 7.774 33.661", "Si -3.944 3.662 35.020", "Si -4.582 5.644 36.228", "Si 0.014 9.603 30.949", "Si 1.999 5.780 32.226", "Si 2.007 7.657 33.621", "Si -3.801 7.712 35.158", "Si -3.839 9.612 36.748", "Si -3.857 5.744 30.957", "Si -1.898 1.907 32.310", "Si -1.922 3.835 33.662", "Si 3.833 7.658 35.160", "Si 0.685 2.072 36.230", "Si -3.834 9.611 30.833", "Si -1.931 5.760 32.307", "Si -1.978 7.708 33.617", "Si 0.112 4.029 34.951", "Si -0.353 5.997 36.362", "Si 0.034 1.926 30.965", "Si -1.970 9.592 32.232", "Si -5.851 3.742 33.677", "Si 0.014 7.683 34.804", "Si 0.394 9.356 36.374", "Ti -2.752 6.849 37.665", "Ti -5.762 5.777 38.760", "Si 1.625 6.012 37.725", "Si -0.051 3.373 38.125", "Si -2.544 2.439 38.929", "Si -1.269 5.300 38.936", "Ti -4.808 2.893 40.024", "Ti -3.836 9.631 41.186", "Si -0.351 2.052 40.127", "Si 2.253 7.442 40.070", "Si -0.561 6.504 41.273", "Si 0.587 8.920 41.274", "Ti -2.869 6.760 42.425", "Si 1.619 6.043 42.448", "Si 0.325 3.584 42.434", "Ti -1.080 0.867 37.678", "Ti 0.019 7.718 38.804", "Si -3.754 4.366 38.090", "Si -1.603 9.394 37.723", "Si -4.512 8.205 38.916", "Si -3.165 11.054 38.918", "Ti 0.992 4.835 40.039", "Ti -1.911 3.861 41.201", "Si -2.228 7.977 40.060", "Si -3.476 5.657 40.122", "Si -6.337 4.548 41.267", "Si -5.185 7.016 41.266", "Ti -0.953 0.960 42.428", "Si -4.145 4.136 42.434", "Si -1.593 9.377 42.445", "Ti -1.884 3.823 36.472", "Ti -5.761 5.784 43.600", "Si -2.524 2.618 43.611", "Si -1.297 5.104 43.611", "Ti -4.798 2.901 44.789", "Ti -3.836 9.634 45.983", "Si -0.323 2.212 44.799", "Si 2.271 7.431 44.808", "Si -0.603 6.457 45.992", "Si 0.631 8.962 45.993", "Ti -2.872 6.744 47.177", "Ti -5.760 5.784 48.353", "Si 1.600 6.068 47.183", "Si 0.354 3.576 47.178", "Si -2.526 2.635 48.361", "Si -1.295 5.084 48.361", "Ti -4.799 2.898 49.555", "Ti -3.835 9.633 50.735", "Si -0.326 2.189 49.562", "Si 2.277 7.450 49.563", "Si -0.602 6.476 50.767", "Si 0.631 8.942 50.768", "Ti -2.873 6.745 51.897", "Ti -5.760 5.783 53.086", "Si 1.596 6.060 51.897", "Si 0.357 3.582 51.898", "Si -2.529 2.619 53.086", "Si -1.290 5.097 53.085", "Ti 0.013 7.712 43.602", "Si -4.449 8.388 43.618", "Si -3.224 10.879 43.618", "Ti 0.976 4.818 44.790", "Ti -1.911 3.860 45.987", "Si -2.244 7.988 44.808", "Si -3.498 5.507 44.798", "Si -6.380 4.536 45.990", "Si -5.141 7.033 45.989", "Ti -0.950 0.975 47.177", "Ti 0.014 7.709 48.352", "Si -4.176 4.143 47.178", "Si -1.573 9.350 47.183", "Si -4.449 8.405 48.363", "Si -3.222 10.862 48.363", "Ti 0.977 4.819 49.555", "Ti -1.911 3.859 50.736", "Si -2.249 7.967 49.563", "Si -3.495 5.529 49.562", "Si -6.375 4.555 50.769", "Si -5.145 7.012 50.770", "Ti -0.948 0.971 51.897", "Ti 0.014 7.708 53.086", "Si -4.179 4.135 51.897", "Si -1.568 9.356 51.898", "Si -4.454 8.393 53.086", "Si -3.215 10.872 53.085"], "doped": ["Si -3.531 3.839 7.736", "Si -3.879 5.763 9.022", "Si -1.948 1.909 10.383", "Si -1.910 3.833 11.743", "Si -3.835 11.528 13.105", "Si 0.013 1.902 14.466", "Si -1.912 9.598 15.828", "Si -5.760 3.822 17.190", "Si -3.531 7.689 7.738", "Si -3.879 9.614 9.023", "Si -1.949 5.758 10.382", "Si -1.911 7.682 11.742", "Si 0.015 3.829 13.105", "Si 0.013 5.752 14.466", "Si -5.761 5.748 15.828", "Si -5.760 7.672 17.190", "Si -7.380 3.839 7.737", "Si -0.028 1.913 9.024", "Si -1.948 9.608 10.382", "Si -5.760 3.832 11.743", "Si 0.014 7.678 13.104", "Si 0.013 9.602 14.466", "Si 1.938 5.748 15.828", "Si 1.939 7.672 17.190", "Si 0.321 3.838 7.738", "Si -0.029 5.763 9.022", "Si -5.798 5.758 10.384", "Si -5.760 7.682 11.743", "Si -3.835 3.828 13.105", "Si -3.837 5.752 14.466", "Si -1.912 1.898 15.828", "Si -1.911 3.822 17.189", "Si 0.317 7.688 7.735", "Si -0.027 9.613 9.022", "Si 1.900 5.759 10.383", "Si 1.939 7.682 11.744", "Si -3.835 7.678 13.104", "Si -3.837 9.602 14.466", "Si -1.912 5.749 15.828", "Si -1.911 7.672 17.190", "H -2.058 3.840 7.533", "H -4.098 3.837 6.363", "H -4.095 7.688 6.364", "H -2.058 7.689 7.537", "H -5.907 3.838 7.534", "H 3.602 7.690 6.365", "H -0.246 3.837 6.365", "H 1.794 3.838 7.534", "H 1.790 7.686 7.530", "H -0.251 7.690 6.363", "Si 0.015 7.668 18.552", "Si 0.016 9.592 19.914", "Si 1.940 5.737 21.276", "Si 1.940 7.661 22.638", "Si -3.830 7.657 23.998", "Si -3.831 9.579 25.361", "Si -1.900 5.719 26.725", "Si -1.897 7.642 28.082", "Si 0.015 3.788 29.457", "Si -3.835 3.818 18.551", "Si -3.835 5.742 19.913", "Si -1.909 1.889 21.276", "Si -1.909 3.813 22.637", "Si -3.835 11.507 24.000", "Si 0.011 1.883 25.359", "Si -1.909 9.577 26.727", "Si -5.756 3.814 28.076", "Si 0.027 7.635 29.450", "Si -3.835 7.668 18.552", "Si -3.834 9.592 19.914", "Si -1.910 5.738 21.274", "Si -1.907 7.661 22.636", "Si 0.018 3.809 23.998", "Si 0.023 5.730 25.363", "Si -5.759 5.733 26.712", "Si -5.762 7.647 28.084", "Si -3.846 3.803 29.453", "Si -3.835 11.518 18.552", "Si 0.015 1.892 19.913", "Si -1.909 9.589 21.276", "Si -5.760 3.813 22.637", "Si 0.015 7.657 24.001", "Si 0.011 9.583 25.359", "Si 1.949 5.729 26.728", "Si 1.945 7.659 28.083", "Si -3.828 7.628 29.429", "Si 0.014 3.818 18.551", "Si 0.015 5.741 19.913", "Si -5.759 5.738 21.274", "Si -5.757 7.660 22.637", "Si -3.835 3.810 23.998", "Si -3.827 5.733 25.361", "Si -1.918 1.882 26.721", "Si -1.913 3.796 28.096", "Si -7.674 3.838 29.438", "Si 0.000 5.705 30.819", "Si -5.727 5.736 32.260", "Si -5.645 7.734 33.582", "Si -3.907 3.647 34.989", "Si -4.633 5.606 36.187", "Si 0.025 9.566 30.797", "Si 1.979 5.707 32.092", "Si 1.853 7.610 33.415", "Si -3.793 7.612 35.090", "Si -3.832 9.373 36.803", "Si -3.837 5.721 30.832", "Si -1.912 1.895 32.185", "Si -1.900 3.799 33.590", "Sn 3.817 7.558 35.079", "Si 0.662 2.168 36.272", "Si -3.826 9.582 30.726", "Si -1.925 5.718 32.209", "Si -1.991 7.668 33.526", "Si 0.118 4.040 34.855", "Si -0.334 5.967 36.315", "Si 0.040 1.887 30.860", "Si -1.937 9.531 32.100", "Si -5.696 3.700 33.493", "Si -0.031 7.660 34.745", "Si 0.412 9.317 36.328", "Ti -2.756 6.864 37.618", "Ti -5.760 5.781 38.747", "Si 1.629 6.016 37.718", "Si -0.038 3.429 38.164", "Si -2.544 2.476 38.928", "Si -1.265 5.348 38.940", "Ti -4.804 2.913 40.006", "Ti -3.835 9.639 41.181", "Si -0.358 2.058 40.124", "Si 2.259 7.458 40.075", "Si -0.564 6.524 41.270", "Si 0.591 8.939 41.269", "Ti -2.872 6.775 42.414", "Si 1.620 6.061 42.447", "Si 0.323 3.600 42.433", "Ti -1.091 0.922 37.695", "Ti 0.042 7.742 38.804", "Si -3.743 4.385 38.039", "Si -1.575 9.395 37.703", "Si -4.512 8.187 38.937", "Si -3.172 11.058 38.902", "Ti 0.997 4.862 40.048", "Ti -1.912 3.880 41.198", "Si -2.219 7.996 40.044", "Si -3.487 5.649 40.107", "Si -6.341 4.557 41.256", "Si -5.191 7.019 41.268", "Ti -0.952 0.975 42.429", "Si -4.148 4.145 42.430", "Si -1.592 9.393 42.437", "Ti -1.829 3.776 36.440", "Ti -5.763 5.793 43.595", "Si -2.524 2.633 43.608", "Si -1.300 5.120 43.608", "Ti -4.799 2.911 44.785", "Ti -3.838 9.643 45.981", "Si -0.324 2.222 44.798", "Si 2.270 7.442 44.806", "Si -0.604 6.469 45.989", "Si 0.630 8.973 45.992", "Ti -2.873 6.752 47.174", "Ti -5.761 5.792 48.351", "Si 1.598 6.075 47.182", "Si 0.353 3.584 47.175", "Si -2.526 2.643 48.360", "Si -1.296 5.093 48.360", "Ti -4.799 2.901 49.553", "Ti -3.836 9.638 50.734", "Si -0.326 2.195 49.562", "Si 2.276 7.454 49.561", "Si -0.602 6.480 50.766", "Si 0.631 8.946 50.768", "Ti -2.873 6.745 51.897", "Ti -5.760 5.783 53.086", "Si 1.596 6.060 51.897", "Si 0.357 3.582 51.898", "Si -2.529 2.619 53.086", "Si -1.290 5.097 53.085", "Ti 0.011 7.728 43.599", "Si -4.451 8.399 43.613", "Si -3.225 10.891 43.616", "Ti 0.975 4.830 44.788", "Ti -1.913 3.872 45.985", "Si -2.247 7.998 44.802", "Si -3.500 5.519 44.793", "Si -6.380 4.545 45.988", "Si -5.143 7.042 45.986", "Ti -0.950 0.983 47.176", "Ti 0.012 7.718 48.350", "Si -4.177 4.151 47.176", "Si -1.574 9.358 47.179", "Si -4.449 8.413 48.361", "Si -3.223 10.869 48.361", "Ti 0.977 4.823 49.554", "Ti -1.911 3.864 50.734", "Si -2.250 7.971 49.563", "Si -3.497 5.532 49.560", "Si -6.375 4.558 50.768", "Si -5.145 7.016 50.770", "Ti -0.948 0.971 51.897", "Ti 0.014 7.708 53.086", "Si -4.179 4.135 51.897", "Si -1.568 9.356 51.898", "Si -4.454 8.393 53.086", "Si -3.215 10.872 53.085"]}, "run_times": ["r²SCAN relaxation in our DFT code, 16 runs (205 atoms): 288 to 527 s each on 16 vCPUs (AMD EPYC).", "search of the dopant's sites with the learned potential PET-MAD (205 atoms): 1,044 s on 16 vCPUs (AMD EPYC).", "r²SCAN single point in our DFT code, 21 runs (205 atoms): 62 to 630 s each on 16 vCPUs (AMD EPYC, Intel Xeon).", "run in our DFT code that needed a larger machine, 3 runs (205 atoms): 569 to 655 s each on 16 vCPUs (AMD EPYC).", "r²SCAN single point in our DFT code, 7 runs (205 to 410 atoms): 261 to 562 s each on 32 vCPUs (AMD EPYC).", "HSE06 single point in our DFT code, 12 runs (205 atoms): 211 to 526 s each on 32 vCPUs (AMD EPYC).", "r²SCAN relaxation in our DFT code, 4 runs (410 atoms): 300 to 427 s each on 32 vCPUs (AMD EPYC).", "r²SCAN band edges of a bulk crystal in our DFT code, 2 runs (2 atoms): 5 s each on 16 vCPUs (AMD EPYC).", "HSE06 band edges of a bulk crystal in our DFT code (2 atoms): 7 s on 16 vCPUs (AMD EPYC)."]}